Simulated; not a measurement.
{"formula": "MoFe4Ni15", "space_group": "P4/mmm", "property": "magnetocrystalline anisotropy and orbital moments", "method": {"name": "r²SCAN with spin–orbit coupling, in the projected form, by second variation, summed by tetrahedra", "program": "dft", "known_error": "On 20 ferromagnetic metals in our tests, given their measured structures and orders, it had the measured easy direction for 16 and the anisotropy constant within a factor of two for 10, but another order can reverse its sign. r²SCAN has no unique form for spins that can tilt. On 60 random magnets with small cells, in the DFT code but with smearing, older PAW data and coarser k-meshes, the spin–orbit part in its multicollinear form, which we trust less, differed from the projected form's by a median of 21%, and had the other sign for 6. In the projected form, second variation came within 10% of self-consistent runs for 56 of the 58 of those that had both."}, "notes": ["The anisotropy is for 0 K, and includes the dipolar energy. We haven't tested the orbital moments against measurements.", "An element's sites are numbered as they come in the structure.", "The remaining notes are on the crystal's structure and ground state.", "r²SCAN puts the magnetic metals Cr, Fe and Co too low in energy beside many of their compounds, so one that has been made can seem unstable, most of all where that element is among its competing phases.", "r²SCAN can give a metal moments that are too large, or that the real one lacks, and can choose the wrong order."], "caution": "The crystal's structure or ground state is in some doubt; see the notes after the results.", "structure": {"cell": {"a": 3.53, "c": 17.675}, "sites": [["Mo", "1a", 0, 0, 0], ["Fe", "2g", 0, 0, 0.2048], ["Fe", "2g", 0, 0, 0.4013], ["Ni", "1c", 0.5, 0.5, 0], ["Ni", "2e", 0, 0.5, 0.5], ["Ni", "2h", 0.5, 0.5, 0.2024], ["Ni", "2h", 0.5, 0.5, 0.4009], ["Ni", "4i", 0, 0.5, 0.103], ["Ni", "4i", 0, 0.5, 0.3021]], "relaxed_in": "r²SCAN", "starting_structure": "a calculated one from the Alexandria database"}, "values": {"anisotropy_constant_MJ_per_m3": -0.21, "anisotropy_energy_meV_per_magnetic_atom": -0.02, "easy_plane_at_right_angles_to": "c", "direction_is_clear_of_the_k_point_error": true, "field_that_turns_it_out_of_the_plane_T": 0.44, "spin_magnetisation_T": 1.16, "orbital_moments_μB": {"spins along c": {"Mo": -0.011, "Fe1": 0.056, "Fe2": 0.054, "Ni2": 0.045, "Ni3": 0.044, "Ni4": 0.044, "Ni5": 0.026, "Ni6": 0.045}, "spins along a": {"Mo": 0.0, "Fe1": 0.056, "Fe2": 0.054, "Ni2": 0.045, "Ni3": 0.046, "Ni4": 0.042, "Ni5": 0.026, "Ni6": 0.044}}}, "ground_state": {"method": "r²SCAN", "program": "dft", "energy_above_hull_meV_per_atom": 27, "magnetic_order": "ferromagnetic", "kind_of_order_is_decided_in_this_method": false}, "notes_on_the_results": {"notes": ["Spin–orbit coupling is added to the collinear state by second variation. In r²SCAN the spin moments within atomic spheres are Mo 0.31, Fe1 3.24, Fe2 3.22, Ni1 0.08, Ni2 0.82, Ni3 0.80, Ni4 0.78, Ni5 0.46, Ni6 0.81 μB. The magnetic atoms are taken to be those of Fe1, Fe2, Ni2, Ni3, Ni4 and Ni6.", "The spins lie in the plane at right angles to c. Along c they cost 0.0202 meV per magnetic atom more, so K = −0.206 MJ/m³, to within about 0.043 from the k-points and how they are summed.", "In meV per magnetic atom, the energy along a less that along c is made of −0.0039 from spin–orbit coupling in second variation with smearing, −0.0084 from removing the smearing and −0.0080 from the dipolar fields between the atoms (without a sample's shape). Half the change in each element's spin–orbit energy is Mo −0.0037, Fe −0.0005, Ni +0.0007. That splits what two elements cause together equally between them, and would add up to the first part if second order were exact. The shares leave out what removing the smearing adds, so they are at best a rough guide to which element causes the anisotropy.", "Orbital moments are means over a site's atoms, projected on orthogonalised (Löwdin) atomic orbitals, in second variation, and positive where parallel to the atom's spin.", "As a magnet it has no easy axis, and so no magnetic hardness.", "The dipolar part is summed over the spin density of the run without spin–orbit coupling. It leaves out each atom's field on itself, taking an atom to be all the points that lie nearest to it.", "In its projected form, r²SCAN sees the spin density only along the direction that is being tested, so a tilt of the spins away from that direction has no exchange field.", "The finest k-mesh has 2,904 points. The directions' energies are summed on it by tetrahedra, which have no smearing but converge more slowly with the k-mesh. The density, the spin and orbital moments and the elements' shares have a Gaussian smearing of 0.1 eV. The PAW data and the cutoff, of 561 eV, are the defaults of the DFT code.", "The remaining notes are on the crystal's structure and ground state.", "The magnetic order is undecided, since the lowest states are too close to rank with confidence."]}, "run_times": {"this_property": ["r²SCAN single point (20 atoms, 363 k-points, spin-polarised): 60 s on 8 vCPUs (Intel Xeon).", "NumPy and SciPy, dipolar sum over the spin density: 12 s on 8 vCPUs (Intel Xeon).", "r²SCAN single point with force-theorem magnetic anisotropy, continued from the converged state (20 atoms, 363 k-points, 2,904-point k-mesh for the non-self-consistent bands, spin-polarised): 12 min on 8 vCPUs (Intel Xeon).", "Together these used 1.7 vCPU-hours."]}}